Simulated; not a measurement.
{"reaction": "[Co(H₂O)₆]²⁺ + C₈H₄O₄²⁻ ⇌ [Co(C₈H₄O₄)(H₂O)₅] + H₂O", "what": "Binding of C₈H₄O₄²⁻, to give Co(II) with 1 × phthalate, at a net charge of 0", "ligand": {"name": "phthalate", "as_a_neutral_molecule": "C₈H₆O₄", "SMILES_without_its_movable_protons,_and_with_its_donors_numbered": "[O-:1]C(=[O:2])c1ccccc1C([O-:3])=[O:4]"}, "about": "An equilibrium in water at 25 °C and infinite dilution, of the sort that decides what wet etches, cleans and polishes dissolve and keep in solution. A complex here has one central atom, and is given in its lowest form found, with whatever number of bound waters that has. Ions and ligands are crossed to fill series, so many of these species would really precipitate, polymerise or react further, or form too slowly to be seen, and none of that is considered.", "series": ["Binding of C₈H₄O₄²⁻, to give M(II) with 1 × phthalate, at a net charge of 0", "Binding of L, with a charge of −2, to give Co(II) with 1 × L, at a net charge of 0", "Binding of C₈H₄O₄²⁻, to give Co(II) with n × phthalate, at a net charge of +2 − 2n"], "method": {"solvent": "There are two models of the water, both inside a continuum. The fuller one gives each solute 12 explicit outer waters, beyond any that are bound to its centre. The other has no outer waters. The continuum has no hydrogen bonds, and hydrates small or highly charged ions too weakly, so without outer waters a reaction that neutralises charge is often too favourable by many powers of ten.", "structures": "The learned potential OrbMol-v2, with a cheap continuum and corrections from DFT, searched the number of bound waters, the donors, the protons' places, the shape and the conformation. The lowest forms were then relaxed in B3LYP-D4 by PySCF, in C-PCM water with SMD's radii, with def2-SVP on H to F, def2-TZVP on heavier atoms (less the main groups' f functions), and diffuse functions on N, chalcogens and halogens. They were ranked by their free energy in ωB97M-V, the main method, less 8 kJ/mol for each bound water, which is our estimate of its gain from outer waters. The lowest was given outer waters, as were any close second and any likely form with one or two more bound waters, which may last only among outer ones. The lowest of those was then taken, by that method and the potential's vibrations, or by DFT's own where those were in doubt. It's used in every method. The model with no outer waters uses the form from which that cluster was begun, which needn't be its own lowest. Except under its clusters, a species is described below as it is with no outer waters.", "outer_waters": "The learned potential searched about 250 arrangements of the outer waters on that form, and B3LYP-D4 relaxed the whole of the likeliest cluster in which the solute keeps its protons and ligands. Its vibrations are from one-sided differences of DFT's forces, less the potential's estimate of their anharmonic error. A solute X has the chemical potential of X(H₂O)₁₂, less that of (H₂O)₁₂ at a twelfth of the liquid's concentration. One minimum so stands for the liquid's many arrangements. Bound waters may come off as it relaxes, which leaves more than 12 outer ones, and those further ones are subtracted at water's own chemical potential. The solute's conformation isn't searched again among the waters, so it may keep an inner hydrogen bond that they would really open. A free ligand, or an ion with only water's ligands, usually has the mean of two or three independent searches. Any CCSD(T) value with outer waters is ωB97M-V's, plus what CCSD(T) changes in the reaction without them, in which each proton is for this counted as H₃O⁺ less H₂O. There is none if a species has another form among the waters.", "free_energies": "All methods share the terms for nuclear motion: a rigid rotor with B3LYP-D4's unscaled harmonic vibrations, from differences of its forces, with Grimme's free-rotor entropy for modes under about 100 cm⁻¹. Small imaginary wavenumbers, which waters' nearly free turns often give, count as real. The terms include the spin's multiplicity and the symmetry number, which for a complex and its clusters is that of its donors on the nearest ideal polyhedron, halved if it's chiral and its ligand isn't. A linear complex has the whole molecule's, if that is larger. Other forms, conformers and orbital degeneracy aren't counted. Solutes are at 1 mol/L, and water is the pure liquid.", "energies": "Final energies are single points by PySCF, in the def2-TZVPD basis with density fitting, in SMD's continuum of water at 25 °C, with SMD18's radii for Br and I and at least 2 Å for each metal. Elements past Kr have def2's scalar-relativistic core potentials, and there is no other relativity, no spin–orbit coupling and no counterpoise correction. The second continuum is C-PCM, with 1.2 times the van der Waals radii (1.32 Å for H, and at least 2.4 Å for metals) and no surface tensions. The values in a vacuum are on the same structures. There most ions with two or more negative charges don't bind their last electrons, which only the basis holds in. Open shells are unrestricted. Several fillings of the centre's open shell were tried where its levels lie close.", "water": "With outer waters, a water molecule's chemical potential is the step from (H₂O)₁₂ to (H₂O)₁₃, by the means of about 16 searches of each. Without them, it's that of one molecule in the continuum, at 55.34 mol/L.", "properties": "Charges, spins and Wiberg's bond orders are of ωB97M-V's orbitals in SMD, in intrinsic atomic orbitals that are built on the free atoms' Hartree–Fock orbitals. The frontier levels are that calculation's too, where the lowest empty one is often a diffuse state, and the dipole is about the centre of mass.", "tests": "Of 464 species that were searched again with twice the starts, 13 came out over 14 kJ/mol lower with outer waters, which is 2.5 powers of ten in a constant, and 13 as much higher. The largest fall was 25 kJ/mol. Of 925 searches of outer waters on ions that had several, 1 ended over 25 kJ/mol above their middle one, or the lower of two. Such a stray is left out, but wouldn't be noticed in a complex with a ligand, which nearly always has only one. In 189 reactions with no outer waters, ωB97M-V/def2-QZVPPD was 2.9 kJ/mol from the main method on average (4.2% of their free energies' mean size). In 189 reactions with no outer waters, ωB97M-V by Psi4 was 0.9 kJ/mol from the main method on average (1.3% of their free energies' mean size).", "runs": "The runs below include those on rival forms, whose warnings needn't apply to the forms that are used."}, "results": [{"model": "with 12 outer waters", "equation": "[Co(H₂O)₆]²⁺ + C₈H₄O₄²⁻ ⇌ [Co(C₈H₄O₄)(H₂O)₅] + H₂O", "known_error": "Against 553 binding constants that were measured, or follow from measured constants, ωB97M-V's values with 12 outer waters were 2.5 powers of ten off on average (50% of their mean size), with a mean error of +1.8. The other methods' average misses were: PBE0-D3(BJ) 3.3, r²SCAN-D4 2.9, CCSD(T) 2.5 (on 131). Between like-charged cases that differ only in the ion or the ligand, the 2741 changes were off by 67% of their measured mean size, and 92% of the 1754 of a power of ten or more had the right sign. Within one oxidation state, the 2708 changes were off by 67% of their measured mean size, and 92% of the 1736 of a power of ten or more had the right sign. The check of ωB97M-V, whose marks were 2 powers of ten, 50% and 85%, was missed. For the 172 with a ligand that we class, like this one, as binding by two donors, the mean error was +2.3, with a standard deviation of 1.8. For the 77 with this case's charges, the mean error was +2.1, with a standard deviation of 2.1. For the 52 with this ion, the mean error was +2.8, with a standard deviation of 2.4. For the 5 with this ligand, the mean error was +2.2, with a standard deviation of 1.7.", "scatter": "Independent searches of one solute's outer waters scatter by about 6 kJ/mol, which here is a standard deviation of about 1.3 in the value.", "log₁₀ K of binding": {"ωB97M-V": 3.1, "PBE0-D3(BJ)": 4.1, "r²SCAN-D4": 3.7}, "agreement": "The 3 methods agree in sign, and span 1.0, or 32% of ωB97M-V's value. They share the structures and the model of the water, whose errors aren't in that spread."}, {"model": "with no outer waters", "equation": "[Co(H₂O)₆]²⁺ + C₈H₄O₄²⁻ ⇌ [Co(C₈H₄O₄)(H₂O)₅] + H₂O", "known_error": "Against 553 binding constants that were measured, or follow from measured constants, ωB97M-V's values with no outer waters were 9.3 powers of ten off on average (185% of their mean size), with a mean error of +9.3. The other methods' average misses were: PBE0-D3(BJ) 10.0, r²SCAN-D4 10.1, LC-ωPBE-D3(BJ) 10.4, CCSD(T) 9.1 (on 188). Between like-charged cases that differ only in the ion or the ligand, the 2741 changes were off by 121% of their measured mean size, and 93% of the 1754 of a power of ten or more had the right sign. Within one oxidation state, the 2708 changes were off by 120% of their measured mean size, and 93% of the 1736 of a power of ten or more had the right sign. The check of ωB97M-V, whose marks were 2 powers of ten, 50% and 85%, was missed. For the 172 with a ligand that we class, like this one, as binding by two donors, the mean error was +9.8, with a standard deviation of 4.6. For the 77 with this case's charges, the mean error was +10.2, with a standard deviation of 3.4. For the 52 with this ion, the mean error was +7.8, with a standard deviation of 5.1. For the 5 with this ligand, the mean error was +10.5, with a standard deviation of 3.6.", "log₁₀ K of binding": {"ωB97M-V": 11.7, "PBE0-D3(BJ)": 12.4, "r²SCAN-D4": 13.2, "LC-ωPBE-D3(BJ)": 11.3}, "agreement": "The 4 methods agree in sign, and span 1.9, or 16% of ωB97M-V's value. They share the structures and the model of the water, whose errors aren't in that spread.", "in_another_continuum": {"ωB97M-V in C-PCM": 19.9}}], "free_energy's_parts_kJ_per_mol": {"ωB97M-V energy in a vacuum": -1636.0, "ωB97M-V SMD solvation": 1534.9, "B3LYP-D4 nuclear motion, with spin and symmetry": 34.2, "total with no outer waters": -66.9, "ωB97M-V change to the model with outer waters": 49.3, "total with 12 outer waters": -17.6}, "species": [{"species": "[Co(H₂O)₆]²⁺", "spin": "quartet", "spins_tried": ["quartet"], "ωB97M-V_⟨S²⟩": 3.754, "coordination_number": 6, "shape": "octahedral", "bonds_to_the_centre": [{"donor": "H₂O", "B3LYP-D4_lengths_Å": [2.112, 2.113, 2.113, 2.126, 2.126, 2.126], "ωB97M-V_bond_orders": [0.16, 0.16, 0.16, 0.16, 0.16, 0.16]}], "ωB97M-V_charges_e": {"Co": 1.44, "H₂O, on average": 0.09}, "ωB97M-V_spin_on_the_centre": 2.8, "most_positive_proton": {"on": "O", "ωB97M-V_charge_e": 0.436, "B3LYP-D4_bond_length_Å": 0.971}, "ωB97M-V_levels_eV": {"highest filled": -10.672, "lowest empty": 0.311}, "ωB97M-V_dipole_D": 8.37, "ωB97M-V_SMD_solvation_energy_kJ_per_mol": -928.8, "B3LYP-D4_zero_point_energy_kJ_per_mol": 384.8, "B3LYP-D4_symmetric_stretch_of_the_bonds_to_the_centre_cm⁻¹": 346, "symmetry_number": 24, "searched": {"relaxations by the learned potential": 396, "constitutions ranked by DFT": 13, "forms that DFT began to relax": 12}, "other_forms": [{"form": "[Co(H₂O)₅]²⁺", "spin": "quartet", "shape": "trigonal bipyramidal", "donors": {"H₂O": 5}, "free_energy_above_it_with_no_outer_waters_kJ_per_mol": {"ωB97M-V": 27.5, "PBE0-D3(BJ)": 23.6, "r²SCAN-D4": 29.8, "LC-ωPBE-D3(BJ)": 21.7}}], "its_clusters_with_outer_waters": [{"hydrogen_bonds_given_to_the_outer_waters": 12, "hydrogen_bonds_taken_from_them": 6, "ωB97M-V_charge_on_them_e": 0.52, "B3LYP-D4_bonds_to_the_centre_Å": {"H₂O": [2.138, 2.142, 2.143, 2.153, 2.156, 2.156]}, "ωB97M-V_chemical_potential_less_that_with_no_outer_waters_kJ_per_mol": -12.3}, {"hydrogen_bonds_given_to_the_outer_waters": 12, "hydrogen_bonds_taken_from_them": 3, "ωB97M-V_charge_on_them_e": 0.63, "B3LYP-D4_bonds_to_the_centre_Å": {"H₂O": [2.072, 2.134, 2.137, 2.148, 2.15, 2.172]}, "ωB97M-V_chemical_potential_less_that_with_no_outer_waters_kJ_per_mol": -23.4}, {"hydrogen_bonds_given_to_the_outer_waters": 12, "hydrogen_bonds_taken_from_them": 4, "ωB97M-V_charge_on_them_e": 0.59, "B3LYP-D4_bonds_to_the_centre_Å": {"H₂O": [2.073, 2.13, 2.151, 2.156, 2.162, 2.167]}, "ωB97M-V_chemical_potential_less_that_with_no_outer_waters_kJ_per_mol": -14.9}]}, {"species": "C₈H₄O₄²⁻", "spin": "singlet", "ωB97M-V_most_negative_donor's_charge_e": -0.77, "ωB97M-V_levels_eV": {"highest filled": -8.774, "lowest empty": 1.105}, "ωB97M-V_dipole_D": 17.43, "ωB97M-V_SMD_solvation_energy_kJ_per_mol": -867.9, "B3LYP-D4_zero_point_energy_kJ_per_mol": 273.7, "symmetry_number": 2, "searched": {"relaxations by the learned potential": 176, "constitutions ranked by DFT": 1, "forms that DFT began to relax": 1}, "its_clusters_with_outer_waters": [{"hydrogen_bonds_given_to_the_outer_waters": 0, "hydrogen_bonds_taken_from_them": 8, "ωB97M-V_charge_on_them_e": -0.6, "ωB97M-V_chemical_potential_less_that_with_no_outer_waters_kJ_per_mol": -38.0}, {"hydrogen_bonds_given_to_the_outer_waters": 0, "hydrogen_bonds_taken_from_them": 8, "ωB97M-V_charge_on_them_e": -0.59, "ωB97M-V_chemical_potential_less_that_with_no_outer_waters_kJ_per_mol": -31.3}, {"hydrogen_bonds_given_to_the_outer_waters": 0, "hydrogen_bonds_taken_from_them": 9, "ωB97M-V_charge_on_them_e": -0.59, "ωB97M-V_chemical_potential_less_that_with_no_outer_waters_kJ_per_mol": -35.0}]}, {"species": "[Co(C₈H₄O₄)(H₂O)₅]", "spin": "quartet", "spins_tried": ["quartet"], "ωB97M-V_⟨S²⟩": 3.754, "coordination_number": 6, "shape": "octahedral", "opposite_each_other": ["H₂O and H₂O", "H₂O and H₂O", "H₂O and carboxyl O of C₈H₄O₄"], "bonds_to_the_centre": [{"donor": "carboxyl O of C₈H₄O₄", "B3LYP-D4_lengths_Å": [2.044], "ωB97M-V_bond_orders": [0.2]}, {"donor": "H₂O", "B3LYP-D4_lengths_Å": [2.117, 2.133, 2.142, 2.145, 2.155], "ωB97M-V_bond_orders": [0.17, 0.15, 0.16, 0.15, 0.15]}], "ωB97M-V_charges_e": {"Co": 1.42, "C₈H₄O₄": -1.62, "H₂O, on average": 0.04}, "ωB97M-V_spin_on_the_centre": 2.79, "most_positive_proton": {"on": "O", "ωB97M-V_charge_e": 0.434, "B3LYP-D4_bond_length_Å": 0.971}, "ωB97M-V_levels_eV": {"highest filled": -9.102, "lowest empty": 0.582}, "ωB97M-V_dipole_D": 17.79, "ωB97M-V_SMD_solvation_energy_kJ_per_mol": -231.0, "B3LYP-D4_zero_point_energy_kJ_per_mol": 604.9, "symmetry_number": 4, "searched": {"relaxations by the learned potential": 220, "constitutions ranked by DFT": 32, "forms that DFT began to relax": 9}, "other_forms": [{"form": "[Co(C₈H₄O₄)(H₂O)₄]", "spin": "quartet", "shape": "octahedral", "donors": {"carboxyl O of C₈H₄O₄": 2, "H₂O": 4}, "free_energy_above_it_with_no_outer_waters_kJ_per_mol": {"ωB97M-V": 4.7, "PBE0-D3(BJ)": 8.7, "r²SCAN-D4": 10.0, "LC-ωPBE-D3(BJ)": 4.6}}], "B3LYP-D4_harmonic_wavenumbers_cm⁻¹": "30 46 52 76 81 98 105 109 117 128 132 137 142 146 164 186 199 208 222 240 254 268 277 311 317 330 335 359 374 377 383 399 408 414 454 541 552 562 568 582 584 593 662 692 736 775 799 815 834 838 851 880 915 944 991 1029 1056 1098 1156 1162 1188 1279 1353 1418 1436 1476 1505 1541 1560 1579 1581 1592 1598 1600 1624 1654 3176 3181 3189 3196 3204 3209 3315 3753 3754 3801 3804 3804 3829 3829", "B3LYP-D4_atoms_Å": "Co 0.000 0.000 0.000; O -0.373 -3.505 -1.796; C 0.317 -3.756 -0.772; O 1.521 -3.403 -0.606; C -0.309 -4.547 0.359; C -0.510 -5.925 0.220; C -1.004 -6.679 1.290; C -1.295 -6.061 2.510; C -1.095 -4.686 2.657; C -0.616 -3.921 1.586; C -0.468 -2.431 1.720; O -0.788 -1.758 0.685; O -0.059 -1.928 2.795; H -0.265 -6.414 -0.726; H -1.157 -7.755 1.170; H -1.682 -6.649 3.346; H -1.332 -4.193 3.602; O -1.937 0.923 0.005; O 0.737 1.875 -0.700; O 1.944 -0.826 -0.130; O -0.447 -0.760 -1.966; O 0.440 0.585 2.013; H 0.138 -0.434 -2.667; H 0.247 -0.269 2.494; H 1.704 1.950 -0.728; H -1.930 1.894 -0.002; H 1.867 -1.803 -0.316; H 2.463 -0.746 0.685; H -2.490 0.665 -0.750; H -0.379 -1.750 -2.000; H 0.430 2.154 -1.579; H -0.162 1.247 2.385", "its_clusters_with_outer_waters": [{"hydrogen_bonds_given_to_the_outer_waters": 7, "hydrogen_bonds_taken_from_them": 8, "ωB97M-V_charge_on_them_e": -0.03, "B3LYP-D4_bonds_to_the_centre_Å": {"carboxyl O of C₈H₄O₄": [2.073], "H₂O": [2.116, 2.133, 2.15, 2.159, 2.198]}, "ωB97M-V_chemical_potential_less_that_with_no_outer_waters_kJ_per_mol": -11.3}], "the_first_cluster's_B3LYP-D4_atoms_Å": "Co 0.000 0.000 0.000; O 0.063 -3.327 -2.311; C 0.552 -3.652 -1.194; O 1.692 -3.289 -0.780; C -0.240 -4.574 -0.291; C -0.281 -5.940 -0.594; C -0.930 -6.837 0.261; C -1.537 -6.376 1.434; C -1.500 -5.016 1.744; C -0.866 -4.107 0.884; C -0.893 -2.644 1.192; O -0.895 -1.861 0.185; O -0.922 -2.243 2.383; H 0.209 -6.306 -1.500; H -0.955 -7.900 0.012; H -2.044 -7.075 2.102; H -1.984 -4.642 2.648; O -1.783 0.917 -0.801; O 0.965 1.854 -0.326; O 1.804 -0.920 0.672; O 0.469 -0.592 -2.064; O -0.610 0.403 2.022; H 1.445 -0.679 -2.190; H -0.754 -0.531 2.337; H 1.908 1.670 -0.558; H -1.558 1.603 -1.473; H 1.838 -1.823 0.282; H 2.009 -1.011 1.648; H -2.346 0.226 -1.223; H 0.169 -1.521 -2.213; H 0.565 2.309 -1.101; H -1.520 0.805 2.004; O -0.611 2.760 -2.430; H -0.497 2.223 -3.251; H -0.922 3.635 -2.706; O -4.506 -1.016 1.117; H -4.180 -1.211 0.209; H -5.468 -0.935 1.028; O -3.128 -1.417 -1.270; H -3.066 -1.967 -2.090; H -2.351 -1.721 -0.747; O -2.028 -1.112 -5.378; H -1.448 -0.398 -5.022; H -2.861 -0.671 -5.600; O 2.457 -1.072 3.243; H 2.073 -0.229 3.578; H 1.932 -1.793 3.663; O 1.267 1.378 3.774; H 0.861 1.517 4.643; H 0.521 1.126 3.178; O -3.117 1.369 1.586; H -2.767 1.440 0.671; H -3.669 0.553 1.536; O -2.474 -3.018 -3.391; H -1.596 -3.215 -2.989; H -2.289 -2.370 -4.109; O -0.305 0.777 -4.288; H 0.464 0.855 -4.873; H 0.011 0.251 -3.509; O 3.493 0.812 -0.655; H 3.539 0.296 -1.481; H 3.068 0.164 -0.048; O 0.908 -3.190 4.160; H 0.153 -2.949 3.572; H 0.558 -3.124 5.062; O 3.047 -1.494 -2.358; H 2.637 -2.238 -1.844; H 3.169 -1.836 -3.256"}], "run_times": ["a search by a learned potential (OrbMol-v2, with a cheap continuum), with single points by B3LYP-D4 in C-PCM water in PySCF, 4 runs (3 to 22 atoms): 18 to 286 s each on 8 vCPUs (AMD EPYC).", "relaxation of the likeliest forms by B3LYP-D4 in C-PCM water, in PySCF, 3 runs (16 to 22 atoms): 53 to 1,046 s each on 8 vCPUs (AMD EPYC, Intel Xeon).", "a search by a learned potential (OrbMol-v2, with a cheap continuum), with single points and forces by B3LYP-D4 in C-PCM water in PySCF (22 atoms): 264 s on 8 vCPUs (AMD EPYC).", "relaxation of the likeliest forms by B3LYP-D4 in C-PCM water, in PySCF (3 atoms): 17 s on 4 vCPUs (AMD EPYC).", "vibrations by B3LYP-D4 in C-PCM water, in PySCF (3 atoms): 5 s on 4 vCPUs (AMD EPYC).", "def2-TZVPD single points in PySCF, in four functionals in SMD water, and in ωB97M-V also in C-PCM and a vacuum, 6 runs (3 to 19 atoms): 11 to 529 s each on 4 vCPUs (AMD EPYC).", "vibrations by B3LYP-D4 in C-PCM water, in PySCF, 3 runs (16 to 19 atoms): 187 to 388 s each on 16 vCPUs (AMD EPYC, Intel Xeon).", "a search of outer waters by a learned potential (OrbMol-v2, with a cheap continuum), 7 runs (52 to 68 atoms): 938 to 1,262 s each on 32 vCPUs (AMD EPYC, Intel Xeon).", "relaxation with outer waters by B3LYP-D4 in C-PCM water, in PySCF, 6 runs (52 to 55 atoms): 518 to 1,806 s each on 16 vCPUs (AMD EPYC, Intel Xeon).", "vibrations with outer waters by B3LYP-D4 in C-PCM water, in PySCF, 22 runs (52 to 68 atoms): 1,376 to 6,033 s each on 32 vCPUs (AMD EPYC, Intel Xeon).", "def2-TZVPD single points in PySCF, in three functionals in SMD water, 3 runs (55 atoms): 1,372 to 1,709 s each on 16 vCPUs (AMD EPYC).", "def2-TZVPD single points in PySCF, in three functionals in SMD water, 3 runs (52 atoms): 603 to 685 s each on 32 vCPUs (AMD EPYC).", "a search by a learned potential (OrbMol-v2, with a cheap continuum), with single points and forces by B3LYP-D4 in C-PCM water in PySCF (32 atoms): 2,401 s on 16 vCPUs (AMD EPYC).", "relaxation of the likeliest forms by B3LYP-D4 in C-PCM water, in PySCF (32 atoms): 3,428 s on 16 vCPUs (AMD EPYC).", "def2-TZVPD single points in PySCF, in four functionals in SMD water, and in ωB97M-V also in C-PCM and a vacuum, 4 runs (29 to 32 atoms): 1,319 to 2,471 s each on 8 vCPUs (AMD EPYC).", "vibrations by B3LYP-D4 in C-PCM water, in PySCF, 2 runs (29 to 32 atoms): 1,263 to 1,804 s each on 32 vCPUs (AMD EPYC).", "relaxation with outer waters by B3LYP-D4 in C-PCM water, in PySCF (68 atoms): 3,677 s on 32 vCPUs (AMD EPYC).", "def2-TZVPD single points in PySCF, in three functionals in SMD water (68 atoms): 1,831 s on 60 vCPUs (Intel Xeon)."]}